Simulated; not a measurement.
{"formula": "Ce2H2I3Cl", "space_group": "P3m1", "property": "magnetic ground state among collinear orders", "method": {"name": "r²SCAN+rVV10", "program": "dft", "known_error": "On compounds of Ce, Yb and the actinides in our tests, it told rightly whether a magnet has a net moment or is an antiferromagnet in 29 of 41, and gave moments to 30 of 43 that have no magnetic order. Its competing phases and elements may have used any of our builds. Put on one zero, their energies agreed within 0.13 meV per atom in nine of ten, but about one magnetic run in fifty ended in another state."}, "notes": ["The moments are spins alone, and a site's is that within a sphere whose radius is about 0.4 of its atom's shortest bond.", "A label such as Ce1 counts that element's sites, in the structure's order.", "The values with spin–orbit coupling rest on a further run, with no atom moved and the spins started along c. All the others leave it out. A small change in Ce's spin doesn't show that the coupling matters little.", "r²SCAN leaves the 4f electron of trivalent Ce at the Fermi level, which can make an insulator a metal. A partly filled 4f shell has several states in r²SCAN, and a calculation can end in one that is up to 0.1 eV per atom above the lowest.", "Beside the open 4f shell of trivalent Ce, Eu or Yb, the gap in r²SCAN+rVV10 usually opens at the 4f levels, and was 4 to 8 times too narrow in our tests on five oxides.", "The moment on Ce is the spin alone, without the orbital moment, which opposes the spin and is usually larger."], "caution": "Some of these results are doubtful; see the notes after them.", "structure": {"cell": {"a": 4.118, "c": 14.827}, "sites": [["Ce", "1a", 0, 0, 0], ["Ce", "1a", 0, 0, 0.4726], ["H", "1b", "1/3", "2/3", 0.4763], ["H", "1c", "2/3", "1/3", 1], ["I", "1b", "1/3", "2/3", 0.1471], ["I", "1b", "1/3", "2/3", 0.8529], ["I", "1c", "2/3", "1/3", 0.6209], ["Cl", "1c", "2/3", "1/3", 0.3591]], "relaxed_in": "r²SCAN+rVV10", "starting_structure": "a calculated one from the Open Quantum Materials Database"}, "values": {"magnetic_order": "antiferromagnetic", "kind_of_order_is_decided_in_this_method": false, "net_moment_μB_per_formula_unit": 0.0, "site_moments_μB": {"Ce1": [0.93, -0.93], "Ce2": [0.94, -0.94]}, "with_spin_orbit": {"sizes_of_spin_moments_μB": {"Ce": 0.92}}, "without_it_on_the_same_k_points": {"sizes_of_spin_moments_μB": {"Ce": 0.93}}, "list_of_orders": [{"order": "the ground state's order (spins opposed in 2/3 of the Ce1–Ce1 pairs at 4.10 Å, 2/3 of the Ce2–Ce2 pairs at 4.10 Å, none of the Ce1–Ce2 pairs at 7.03 Å and all at 7.84 Å)", "energy_meV_per_magnetic_atom": -134}, {"order": "spins opposed in 2/3 of the Ce1–Ce1 pairs at 4.10 Å, 2/3 of the Ce2–Ce2 pairs at 4.10 Å, all of the Ce1–Ce2 pairs at 7.03 Å and all at 7.84 Å", "energy_meV_per_magnetic_atom": -134}, {"order": "spins opposed in 2/3 of the Ce1–Ce1 pairs at 4.10 Å, 2/3 of the Ce2–Ce2 pairs at 4.10 Å, none of the Ce1–Ce2 pairs at 7.03 Å and none at 7.84 Å", "energy_meV_per_magnetic_atom": -134}, {"order": "parallel spins", "energy_meV_per_magnetic_atom": 0}]}, "ground_state": {"method": "r²SCAN+rVV10", "program": "dft", "energy_above_hull_meV_per_atom": 5}, "notes_on_the_results": {"notes": ["By their coarse meshes of k-points, the list's energies can be several meV off.", "The magnetic order is undecided, since the states that were compared may fill their orbitals differently. The values are for the one that ends lowest. Spins are opposed in 2/3 of the Ce1–Ce1 pairs at 4.12 Å and in 2/3 of the Ce2–Ce2 pairs at 4.12 Å. The spins form (011) layers 1.6 to 1.8 Å apart, two up and two down.", "This is the lowest state found from 11 collinear starts. The list's distances and energies, per Ce, are from rougher runs with fewer k-points, on the structure relaxed from parallel spins. With the two compared states relaxed and with the full k-points, this state lies 137 meV per Ce below parallel spins. The list leaves out further states, from −74 up.", "In our runs on such 4f spins, the parallel order and the best opposed one mostly lie within a few meV, so a difference this large probably comes from another filling of the 4f orbitals. So the order is in doubt.", "In its magnetic order, a distortion strains the crystal by up to 0.3% and shifts atoms by up to 0.01 Å, which is averaged out in the structure that is given."]}}